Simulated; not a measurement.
{"reaction": "[Fe(C₁₀H₁₂N₂O₈)(H₂O)]⁻ ⇌ [Fe(C₁₀H₁₂N₂O₈)(OH)]²⁻ + H⁺", "what": "Loss of a proton from Fe(III) with 1 × ethylenediaminetetraacetate, at a net charge of −1", "ligand": {"name": "ethylenediaminetetraacetate", "as_a_neutral_molecule": "C₁₀H₁₆N₂O₈", "SMILES_without_its_movable_protons,_and_with_its_donors_numbered": "[O-:3]C(=[O:7])C[N:1](CC([O-:4])=[O:8])CC[N:2](CC([O-:5])=[O:9])CC([O-:6])=[O:10]"}, "about": "An equilibrium in water at 25 °C and infinite dilution, of the sort that decides what wet etches, cleans and polishes dissolve and keep in solution. A complex here has one central atom, and is given in its lowest form found, with whatever number of bound waters that has. Ions and ligands are crossed to fill series, so many of these species would really precipitate, polymerise or react further, or form too slowly to be seen, and none of that is considered.", "series": ["Loss of a proton from M(III) with 1 × ethylenediaminetetraacetate, at a net charge of −1", "Loss of a proton from Fe(III) with 1 × L, at a net charge of −1", "Loss of a proton from Fe(III) with n × ethylenediaminetetraacetate, at a net charge of +3 − 4n", "Loss of a proton from Fe(III) with 1 × ethylenediaminetetraacetate, at a net charge of q"], "method": {"solvent": "There are two models of the water, both inside a continuum. The fuller one gives each solute 12 explicit outer waters, beyond any that are bound to its centre. The other has no outer waters. The continuum has no hydrogen bonds, and hydrates small or highly charged ions too weakly, so without outer waters a reaction that neutralises charge is often too favourable by many powers of ten.", "structures": "The learned potential OrbMol-v2, with a cheap continuum and corrections from DFT, searched the number of bound waters, the donors, the protons' places, the shape and the conformation. The lowest forms were then relaxed in B3LYP-D4 by PySCF, in C-PCM water with SMD's radii, with def2-SVP on H to F, def2-TZVP on heavier atoms (less the main groups' f functions), and diffuse functions on N, chalcogens and halogens. They were ranked by their free energy in ωB97M-V, the main method, less 8 kJ/mol for each bound water, which is our estimate of its gain from outer waters. The lowest was given outer waters, as were any close second and any likely form with one or two more bound waters, which may last only among outer ones. The lowest of those was then taken, by that method and the potential's vibrations, or by DFT's own where those were in doubt. It's used in every method. The model with no outer waters uses the form from which that cluster was begun, which needn't be its own lowest. Except under its clusters, a species is described below as it is with no outer waters.", "outer_waters": "The learned potential searched about 250 arrangements of the outer waters on that form, and B3LYP-D4 relaxed the whole of the likeliest cluster in which the solute keeps its protons and ligands. Its vibrations are from one-sided differences of DFT's forces, less the potential's estimate of their anharmonic error. A solute X has the chemical potential of X(H₂O)₁₂, less that of (H₂O)₁₂ at a twelfth of the liquid's concentration. One minimum so stands for the liquid's many arrangements. Bound waters may come off as it relaxes, which leaves more than 12 outer ones, and those further ones are subtracted at water's own chemical potential. The solute's conformation isn't searched again among the waters, so it may keep an inner hydrogen bond that they would really open. A free ligand, or an ion with only water's ligands, usually has the mean of two or three independent searches. Any CCSD(T) value with outer waters is ωB97M-V's, plus what CCSD(T) changes in the reaction without them, in which each proton is for this counted as H₃O⁺ less H₂O. There is none if a species has another form among the waters.", "free_energies": "All methods share the terms for nuclear motion: a rigid rotor with B3LYP-D4's unscaled harmonic vibrations, from differences of its forces, with Grimme's free-rotor entropy for modes under about 100 cm⁻¹. Small imaginary wavenumbers, which waters' nearly free turns often give, count as real. The terms include the spin's multiplicity and the symmetry number, which for a complex and its clusters is that of its donors on the nearest ideal polyhedron, halved if it's chiral and its ligand isn't. A linear complex has the whole molecule's, if that is larger. Other forms, conformers and orbital degeneracy aren't counted. Solutes are at 1 mol/L, and water is the pure liquid.", "stand_ins": "So it searched again, with a closed-shell element standing in for the centre, for the forms and outer waters of [Fe(C₁₀H₁₂N₂O₈)(H₂O)]⁻, and for the forms and outer waters of [Fe(C₁₀H₁₂N₂O₈)(OH)]²⁻. DFT relaxed both results with the real element, and the second was taken if it was clearly lower or a new form.", "energies": "Final energies are single points by PySCF, in the def2-TZVPD basis with density fitting, in SMD's continuum of water at 25 °C, with SMD18's radii for Br and I and at least 2 Å for each metal. Elements past Kr have def2's scalar-relativistic core potentials, and there is no other relativity, no spin–orbit coupling and no counterpoise correction. The second continuum is C-PCM, with 1.2 times the van der Waals radii (1.32 Å for H, and at least 2.4 Å for metals) and no surface tensions. The values in a vacuum are on the same structures. There most ions with two or more negative charges don't bind their last electrons, which only the basis holds in. Open shells are unrestricted. Several fillings of the centre's open shell were tried where its levels lie close.", "water": "With outer waters, a water molecule's chemical potential is the step from (H₂O)₁₂ to (H₂O)₁₃, by the means of about 16 searches of each. Without them, it's that of one molecule in the continuum, at 55.34 mol/L.", "protons": "With outer waters, the proton's chemical potential is calculated, as the step from (H₂O)₁₂ to H⁺(H₂O)₁₂. Without them it isn't calculated: its hydration free energy is −1112.5 kJ/mol, which Tissandier and colleagues derived from measurements (as given by Kelly, Cramer and Truhlar, J. Phys. Chem. B 111, 408).", "properties": "Charges, spins and Wiberg's bond orders are of ωB97M-V's orbitals in SMD, in intrinsic atomic orbitals that are built on the free atoms' Hartree–Fock orbitals. The frontier levels are that calculation's too, where the lowest empty one is often a diffuse state, and the dipole is about the centre of mass.", "tests": "Of 464 species that were searched again with twice the starts, 13 came out over 14 kJ/mol lower with outer waters, which is 2.5 powers of ten in a constant, and 13 as much higher. The largest fall was 25 kJ/mol. Of 925 searches of outer waters on ions that had several, 1 ended over 25 kJ/mol above their middle one, or the lower of two. Such a stray is left out, but wouldn't be noticed in a complex with a ligand, which nearly always has only one. In 189 reactions with no outer waters, ωB97M-V/def2-QZVPPD was 2.9 kJ/mol from the main method on average (4.2% of their free energies' mean size). In 189 reactions with no outer waters, ωB97M-V by Psi4 was 0.9 kJ/mol from the main method on average (1.3% of their free energies' mean size).", "runs": "The runs below include those on rival forms, whose warnings needn't apply to the forms that are used."}, "results": [{"model": "with 12 outer waters", "equation": "[Fe(C₁₀H₁₂N₂O₈)(H₂O)]⁻ ⇌ [Fe(C₁₀H₁₂N₂O₈)(OH)]²⁻ + H⁺", "known_error": "Against 183 pKa values of complexes and oxoacids that were measured, or follow from measured constants, ωB97M-V's values with 12 outer waters were 1.6 powers of ten off on average (26% of their mean size), with a mean error of −0.3. The other methods' average misses were: PBE0-D3(BJ) 2.2, r²SCAN-D4 2.6, CCSD(T) 2.1 (on 81). Between like-charged cases that differ only in the ion or the ligand, the 1548 changes were off by 55% of their measured mean size, and 90% of the 1221 of a power of ten or more had the right sign. Within one oxidation state, the 563 changes were off by 80% of their measured mean size, and 85% of the 362 of a power of ten or more had the right sign. The check of ωB97M-V, whose marks were 2 powers of ten, 50% and 85%, was missed. For the 29 with this case's charges, the mean error was +0.0, with a standard deviation of 1.6. For the 3 with this ion, the mean error was +0.8. For the 13 with this ligand, the mean error was −0.3, with a standard deviation of 1.9.", "scatter": "Independent searches of one solute's outer waters scatter by about 6 kJ/mol, which here is a standard deviation of about 1.4 in the value.", "pKa": {"ωB97M-V": 10.6, "PBE0-D3(BJ)": 9.6, "r²SCAN-D4": 9.1}, "agreement": "The 3 methods agree in sign, and span 1.5, or 14% of ωB97M-V's value. They share the structures and the model of the water, whose errors aren't in that spread."}, {"model": "with no outer waters", "equation": "[Fe(C₁₀H₁₂N₂O₈)(H₂O)]⁻ ⇌ [Fe(C₁₀H₁₂N₂O₈)(OH)]²⁻ + H⁺", "known_error": "Against 184 pKa values of complexes and oxoacids that were measured, or follow from measured constants, ωB97M-V's values with no outer waters were 3.7 powers of ten off on average (61% of their mean size), with a mean error of −1.6. The other methods' average misses were: PBE0-D3(BJ) 3.7, r²SCAN-D4 3.6, LC-ωPBE-D3(BJ) 3.8, CCSD(T) 4.3 (on 98). Between like-charged cases that differ only in the ion or the ligand, the 1583 changes were off by 91% of their measured mean size, and 87% of the 1256 of a power of ten or more had the right sign. Within one oxidation state, the 564 changes were off by 118% of their measured mean size, and 85% of the 363 of a power of ten or more had the right sign. The check of ωB97M-V, whose marks were 2 powers of ten, 50% and 85%, was missed. For the 29 with this case's charges, the mean error was +2.8, with a standard deviation of 2.9. For the 3 with this ion, the mean error was −2.3. For the 13 with this ligand, the mean error was +0.3, with a standard deviation of 4.3.", "pKa": {"ωB97M-V": 11.2, "PBE0-D3(BJ)": 14.2, "r²SCAN-D4": 12.8, "LC-ωPBE-D3(BJ)": 14.2}, "agreement": "The 4 methods agree in sign, and span 3.0, or 27% of ωB97M-V's value. They share the structures and the model of the water, whose errors aren't in that spread.", "in_another_continuum": {"ωB97M-V in C-PCM": 13.4}}], "free_energy's_parts_kJ_per_mol": {"ωB97M-V energy in a vacuum": 1684.1, "ωB97M-V SMD solvation": -459.8, "the protons' cited hydration": -1112.5, "B3LYP-D4 nuclear motion, with spin and symmetry": -48.0, "total with no outer waters": 63.8, "ωB97M-V change to the model with outer waters": -3.3, "total with 12 outer waters": 60.5}, "species": [{"species": "[Fe(C₁₀H₁₂N₂O₈)(H₂O)]⁻", "spin": "sextet", "spins_tried": ["sextet"], "ωB97M-V_⟨S²⟩": 8.757, "coordination_number": 7, "shape": "pentagonal bipyramidal", "opposite_each_other": ["carboxyl O of C₁₀H₁₂N₂O₈ and carboxyl O of C₁₀H₁₂N₂O₈"], "bonds_to_the_centre": [{"donor": "carboxyl O of C₁₀H₁₂N₂O₈", "B3LYP-D4_lengths_Å": [1.985, 1.988, 2.105, 2.11], "ωB97M-V_bond_orders": [0.31, 0.31, 0.25, 0.24]}, {"donor": "amine N of C₁₀H₁₂N₂O₈", "B3LYP-D4_lengths_Å": [2.345, 2.347], "ωB97M-V_bond_orders": [0.22, 0.22]}, {"donor": "H₂O", "B3LYP-D4_lengths_Å": [2.218], "ωB97M-V_bond_orders": [0.16]}], "ωB97M-V_charges_e": {"Fe": 1.84, "C₁₀H₁₂N₂O₈": -2.92, "H₂O": 0.08}, "ωB97M-V_spin_on_the_centre": 4.27, "most_positive_proton": {"on": "O", "ωB97M-V_charge_e": 0.428, "B3LYP-D4_bond_length_Å": 0.97}, "ωB97M-V_levels_eV": {"highest filled": -9.477, "lowest empty": -0.716}, "ωB97M-V_dipole_D": 11.55, "ωB97M-V_SMD_solvation_energy_kJ_per_mol": -322.2, "B3LYP-D4_zero_point_energy_kJ_per_mol": 691.0, "symmetry_number": 1.0, "searched": {"relaxations by the learned potential": 2160, "constitutions ranked by DFT": 99, "forms that DFT began to relax": 16}, "other_forms": [{"form": "[Fe(C₁₀H₁₂N₂O₈)]⁻", "spin": "sextet", "shape": "octahedral", "donors": {"carboxyl O of C₁₀H₁₂N₂O₈": 4, "amine N of C₁₀H₁₂N₂O₈": 2}, "free_energy_above_it_with_no_outer_waters_kJ_per_mol": {"ωB97M-V": -5.4, "PBE0-D3(BJ)": -12.0, "r²SCAN-D4": -3.9, "LC-ωPBE-D3(BJ)": -16.8}}], "B3LYP-D4_harmonic_wavenumbers_cm⁻¹": "25 44 47 61 77 109 114 144 147 158 162 172 187 188 202 239 252 265 267 283 293 295 325 362 374 389 399 408 437 465 467 500 513 551 559 586 587 596 628 673 721 723 733 739 858 889 937 940 952 953 974 984 986 992 1018 1033 1089 1129 1137 1139 1194 1232 1261 1284 1289 1306 1321 1334 1338 1344 1347 1372 1379 1382 1400 1402 1417 1428 1430 1440 1450 1472 1480 1520 1636 1637 1647 1662 3043 3050 3056 3056 3064 3065 3117 3119 3120 3122 3123 3132 3749 3840", "B3LYP-D4_atoms_Å": "Fe 0.000 0.000 0.000; O 0.415 -0.510 2.005; C 1.328 0.086 2.680; O 1.751 -0.301 3.780; C 1.919 1.325 2.023; N 0.985 1.864 1.027; C -0.139 2.580 1.665; C -1.518 2.184 1.148; O -1.591 1.105 0.446; O -2.497 2.875 1.447; C 1.672 2.685 0.008; C 0.810 2.807 -1.228; N 0.491 1.468 -1.764; C 1.644 0.845 -2.446; C 2.416 -0.152 -1.588; O 1.816 -0.597 -0.537; O 3.540 -0.520 -1.944; C -0.701 1.485 -2.621; C -1.337 0.103 -2.673; O -1.035 -0.679 -1.702; O -2.114 -0.192 -3.594; H 2.843 1.010 1.516; H 2.189 2.074 2.784; H -0.151 2.364 2.744; H -0.020 3.670 1.564; H 2.629 2.204 -0.230; H 1.901 3.687 0.408; H -0.134 3.314 -0.991; H 1.326 3.416 -1.989; H 2.338 1.611 -2.826; H 1.293 0.273 -3.318; H -0.475 1.843 -3.638; H -1.448 2.164 -2.184; O -0.746 -2.052 0.388; H -0.944 -2.198 1.327; H -1.550 -2.263 -0.113", "forms_compared_with_outer_waters": {"about": "Each is from its own search, and as DFT left it. Their free energies are by ωB97M-V and the learned potential's vibrations, and are unsure by about 10 kJ/mol. ", "forms": [{"form": "[Fe(C₁₀H₁₂N₂O₈)(H₂O)]⁻", "spin": "sextet", "shape": "pentagonal bipyramidal", "donors": {"carboxyl O of C₁₀H₁₂N₂O₈": 4, "amine N of C₁₀H₁₂N₂O₈": 2, "H₂O": 1}, "free_energy_kJ_per_mol": 0}, {"form": "[Fe(C₁₀H₁₂N₂O₈)]⁻", "spin": "sextet", "shape": "octahedral", "donors": {"carboxyl O of C₁₀H₁₂N₂O₈": 4, "amine N of C₁₀H₁₂N₂O₈": 2}, "free_energy_kJ_per_mol": 47}]}, "its_clusters_with_outer_waters": [{"hydrogen_bonds_given_to_the_outer_waters": 2, "hydrogen_bonds_taken_from_them": 7, "ωB97M-V_charge_on_them_e": -0.31, "B3LYP-D4_bonds_to_the_centre_Å": {"carboxyl O of C₁₀H₁₂N₂O₈": [1.982, 1.992, 2.115, 2.123], "amine N of C₁₀H₁₂N₂O₈": [2.361, 2.377], "H₂O": [2.097]}, "ωB97M-V_chemical_potential_less_that_with_no_outer_waters_kJ_per_mol": -33.6}], "the_first_cluster's_B3LYP-D4_atoms_Å": "Fe 0.000 0.000 0.000; O 0.270 -0.236 2.092; C 1.154 0.425 2.741; O 1.553 0.127 3.880; C 1.733 1.622 2.011; N 0.855 2.009 0.899; C -0.348 2.725 1.374; C -1.666 2.235 0.781; O -1.644 1.094 0.172; O -2.689 2.906 0.933; C 1.592 2.761 -0.137; C 0.845 2.719 -1.449; N 0.631 1.319 -1.874; C 1.870 0.680 -2.362; C 2.569 -0.209 -1.343; O 1.886 -0.561 -0.308; O 3.726 -0.589 -1.561; C -0.460 1.210 -2.849; C -1.088 -0.168 -2.779; O -0.819 -0.859 -1.750; O -1.860 -0.553 -3.688; H 2.710 1.316 1.610; H 1.904 2.454 2.713; H -0.450 2.598 2.462; H -0.260 3.807 1.190; H 2.587 2.312 -0.243; H 1.740 3.808 0.177; H -0.137 3.198 -1.349; H 1.405 3.276 -2.219; H 2.585 1.431 -2.732; H 1.637 0.021 -3.212; H -0.128 1.432 -3.876; H -1.250 1.931 -2.594; O -0.770 -1.878 0.527; H -0.429 -2.392 1.296; H -1.035 -2.530 -0.163; O -2.291 0.942 -5.959; H -2.118 0.409 -5.147; H -2.129 0.330 -6.692; O 1.119 -4.294 -1.413; H 0.157 -4.141 -1.313; H 1.528 -3.882 -0.621; O 2.369 -3.053 0.811; H 3.336 -3.110 0.646; H 2.157 -2.143 0.507; O 4.972 -2.546 -0.035; H 5.361 -3.162 -0.674; H 4.551 -1.842 -0.585; O -3.897 -0.642 -0.142; H -3.753 -1.191 -0.944; H -3.134 -0.030 -0.097; O -2.210 -4.595 1.565; H -2.447 -5.445 1.965; H -1.324 -4.359 1.928; O -3.495 -2.318 -2.376; H -2.941 -1.749 -2.968; H -4.255 -2.602 -2.905; O 0.209 -3.589 2.441; H 0.258 -3.102 3.301; H 1.094 -3.518 2.019; O 0.115 -2.102 4.763; H 0.704 -1.350 4.517; H -0.773 -1.754 4.525; O -3.783 -2.302 2.072; H -3.811 -1.764 1.244; H -3.274 -3.113 1.854; O -2.063 -0.759 3.583; H -1.328 -0.545 2.971; H -2.678 -1.322 3.052; O -1.666 -3.925 -1.070; H -2.034 -4.298 -0.239; H -2.398 -3.460 -1.537"}, {"species": "[Fe(C₁₀H₁₂N₂O₈)(OH)]²⁻", "spin": "sextet", "spins_tried": ["sextet"], "ωB97M-V_⟨S²⟩": 8.757, "coordination_number": 7, "shape": "distorted pentagonal bipyramidal", "opposite_each_other": ["carboxyl O of C₁₀H₁₂N₂O₈ and carboxyl O of C₁₀H₁₂N₂O₈", "carboxyl O of C₁₀H₁₂N₂O₈ and carboxyl O of C₁₀H₁₂N₂O₈"], "bonds_to_the_centre": [{"donor": "carboxyl O of C₁₀H₁₂N₂O₈", "B3LYP-D4_lengths_Å": [2.009, 2.011, 2.184, 2.223], "ωB97M-V_bond_orders": [0.29, 0.28, 0.2, 0.19]}, {"donor": "amine N of C₁₀H₁₂N₂O₈", "B3LYP-D4_lengths_Å": [2.441, 2.441], "ωB97M-V_bond_orders": [0.16, 0.16]}, {"donor": "OH", "B3LYP-D4_lengths_Å": [1.952], "ωB97M-V_bond_orders": [0.49]}], "ωB97M-V_charges_e": {"Fe": 1.83, "C₁₀H₁₂N₂O₈": -3.13, "OH": -0.7}, "ωB97M-V_spin_on_the_centre": 4.27, "most_positive_proton": {"on": "O", "ωB97M-V_charge_e": 0.368, "B3LYP-D4_bond_length_Å": 0.968}, "ωB97M-V_levels_eV": {"highest filled": -9.211, "lowest empty": -0.283}, "ωB97M-V_dipole_D": 20.73, "ωB97M-V_SMD_solvation_energy_kJ_per_mol": -782.1, "B3LYP-D4_zero_point_energy_kJ_per_mol": 659.7, "symmetry_number": 1.0, "searched": {"relaxations by the learned potential": 396, "constitutions ranked by DFT": 40, "forms that DFT began to relax": 17}, "other_forms": [{"form": "[Fe(C₁₀H₁₂N₂O₈)(OH)]²⁻", "spin": "sextet", "shape": "octahedral", "donors": {"carboxyl O of C₁₀H₁₂N₂O₈": 3, "amine N of C₁₀H₁₂N₂O₈": 2, "OH": 1}, "free_energy_above_it_with_no_outer_waters_kJ_per_mol": {"ωB97M-V": -6.6, "PBE0-D3(BJ)": -10.7, "r²SCAN-D4": -3.9, "LC-ωPBE-D3(BJ)": -13.9}}], "B3LYP-D4_harmonic_wavenumbers_cm⁻¹": "33 47 52 75 79 105 115 130 138 150 165 180 184 202 206 239 255 265 284 292 316 354 373 383 391 428 437 458 461 464 491 506 556 565 590 602 630 675 719 724 737 742 754 860 888 940 941 953 955 976 989 992 995 1022 1037 1096 1138 1148 1148 1200 1234 1266 1284 1289 1311 1328 1337 1343 1352 1355 1384 1393 1393 1415 1416 1424 1434 1436 1448 1458 1471 1480 1613 1615 1631 1642 3023 3031 3039 3040 3052 3054 3107 3109 3110 3111 3112 3123 3798", "B3LYP-D4_atoms_Å": "Fe 0.000 0.000 0.000; O -0.750 -0.170 2.085; C -1.893 0.262 2.446; O -2.461 -0.032 3.517; C -2.596 1.174 1.451; N -1.634 1.742 0.504; C -0.822 2.802 1.125; C 0.662 2.749 0.777; O 1.124 1.629 0.347; O 1.363 3.753 0.967; C -2.297 2.202 -0.728; C -1.296 2.355 -1.851; N -0.596 1.085 -2.103; C 0.648 1.290 -2.845; C 1.598 0.120 -2.628; O 1.384 -0.581 -1.586; O 2.528 -0.073 -3.436; C -1.464 0.093 -2.759; C -2.139 -0.884 -1.800; O -3.139 -1.511 -2.179; O -1.590 -1.046 -0.649; H -3.318 0.554 0.901; H -3.166 1.953 1.985; H -0.866 2.709 2.221; H -1.214 3.803 0.879; H -3.068 1.468 -0.998; H -2.815 3.163 -0.559; H -1.812 2.706 -2.762; H -0.545 3.116 -1.596; H 0.474 1.446 -3.923; H 1.153 2.187 -2.458; H -2.233 0.580 -3.381; H -0.863 -0.535 -3.433; O 1.066 -1.431 0.791; H 0.746 -1.545 1.698", "forms_compared_with_outer_waters": {"about": "Each is from its own search, and as DFT left it. Their free energies are by ωB97M-V and the learned potential's vibrations, and are unsure by about 10 kJ/mol. ", "forms": [{"form": "[Fe(C₁₀H₁₂N₂O₈)(OH)]²⁻", "spin": "sextet", "shape": "pentagonal bipyramidal", "donors": {"carboxyl O of C₁₀H₁₂N₂O₈": 4, "amine N of C₁₀H₁₂N₂O₈": 2, "OH": 1}, "free_energy_kJ_per_mol": 0}, {"form": "[Fe(C₁₀H₁₂N₂O₈)(OH)]²⁻", "spin": "sextet", "shape": "octahedral", "donors": {"carboxyl O of C₁₀H₁₂N₂O₈": 3, "amine N of C₁₀H₁₂N₂O₈": 2, "OH": 1}, "free_energy_kJ_per_mol": 8}]}, "its_clusters_with_outer_waters": [{"hydrogen_bonds_given_to_the_outer_waters": 0, "hydrogen_bonds_taken_from_them": 9, "ωB97M-V_charge_on_them_e": -0.57, "B3LYP-D4_bonds_to_the_centre_Å": {"carboxyl O of C₁₀H₁₂N₂O₈": [1.992, 1.993, 2.128, 2.203], "amine N of C₁₀H₁₂N₂O₈": [2.419, 2.441], "OH": [1.99]}, "ωB97M-V_chemical_potential_less_that_with_no_outer_waters_kJ_per_mol": -44.0}], "the_first_cluster's_B3LYP-D4_atoms_Å": "Fe 0.000 0.000 0.000; O -0.043 -0.555 2.132; C -1.051 -0.310 2.876; O -1.237 -0.814 4.000; C -2.073 0.650 2.298; N -1.460 1.469 1.249; C -0.549 2.484 1.816; C 0.836 2.508 1.188; O 1.118 1.620 0.315; O 1.658 3.368 1.560; C -2.479 2.054 0.357; C -1.859 2.491 -0.951; N -1.216 1.351 -1.628; C -0.235 1.788 -2.625; C 0.808 0.708 -2.834; O 0.909 -0.161 -1.918; O 1.535 0.718 -3.857; C -2.188 0.402 -2.197; C -2.425 -0.850 -1.362; O -3.335 -1.627 -1.694; O -1.630 -1.078 -0.381; H -2.875 0.041 1.857; H -2.518 1.262 3.101; H -0.399 2.302 2.890; H -0.980 3.495 1.735; H -3.253 1.295 0.182; H -2.973 2.914 0.841; H -2.633 2.944 -1.595; H -1.094 3.258 -0.774; H -0.701 2.065 -3.585; H 0.297 2.673 -2.247; H -3.159 0.888 -2.385; H -1.829 0.039 -3.171; O 1.314 -1.485 0.169; H 1.261 -1.834 1.070; O 3.781 -0.407 -0.155; H 3.866 -0.185 -1.108; H 2.873 -0.804 -0.055; O -0.958 -2.526 -4.979; H 0.008 -2.398 -4.793; H -0.993 -3.080 -5.773; O 2.342 0.030 3.465; H 1.564 -0.228 2.927; H 2.909 0.576 2.870; O -1.617 -3.794 -2.600; H -2.282 -3.207 -2.193; H -1.446 -3.384 -3.481; O 1.571 4.156 4.218; H 1.428 3.281 4.652; H 1.564 3.948 3.256; O 1.062 -3.331 -1.776; H 1.124 -2.656 -1.045; H 0.103 -3.473 -1.933; O 4.116 0.195 -2.900; H 3.226 0.334 -3.298; H 4.453 -0.606 -3.330; O 4.090 4.994 4.896; H 3.973 5.837 5.358; H 3.172 4.709 4.655; O 1.192 1.647 5.314; H 1.641 1.041 4.665; H 1.662 1.513 6.150; O 0.659 -2.538 4.989; H 0.151 -3.293 5.321; H -0.020 -1.930 4.606; O 1.647 -2.191 -4.225; H 1.512 -2.550 -3.311; H 1.722 -1.223 -4.108; O 3.933 1.550 1.762; H 3.880 0.924 0.996; H 3.291 2.260 1.564"}], "run_times": ["a search by a learned potential (OrbMol-v2, with a cheap continuum), with single points by B3LYP-D4 in C-PCM water in PySCF (45 atoms): 1,855 s on 16 vCPUs (AMD EPYC).", "relaxation of the likeliest forms by B3LYP-D4 in C-PCM water, in PySCF, 3 runs (36 atoms): 369 to 1,990 s each on 16 vCPUs (AMD EPYC, Intel Xeon).", "a search by a learned potential (OrbMol-v2, with a cheap continuum), with single points and forces by B3LYP-D4 in C-PCM water in PySCF, 3 runs (45 to 47 atoms): 3,484 to 3,868 s each on 16 vCPUs (AMD EPYC, Intel Xeon).", "relaxation of the likeliest forms by B3LYP-D4 in C-PCM water, in PySCF, 4 runs (38 to 39 atoms): 595 to 2,537 s each on 32 vCPUs (AMD EPYC).", "a search by a learned potential (OrbMol-v2, with a cheap continuum and a closed-shell stand-in for the centre), with single points by B3LYP-D4 in C-PCM water in PySCF (45 atoms): 1,661 s on 16 vCPUs (AMD EPYC).", "a search by a learned potential (OrbMol-v2, with a cheap continuum and a closed-shell stand-in for the centre), with single points and forces by B3LYP-D4 in C-PCM water in PySCF, 3 runs (45 to 47 atoms): 3,079 to 4,378 s each on 16 vCPUs (AMD EPYC, Intel Xeon).", "a search by a learned potential (OrbMol-v2, with a cheap continuum), with single points by B3LYP-D4 in C-PCM water in PySCF (3 atoms): 18 s on 8 vCPUs (AMD EPYC).", "relaxation of the likeliest forms by B3LYP-D4 in C-PCM water, in PySCF (3 atoms): 17 s on 4 vCPUs (AMD EPYC).", "vibrations by B3LYP-D4 in C-PCM water, in PySCF (3 atoms): 5 s on 4 vCPUs (AMD EPYC).", "def2-TZVPD single points in PySCF, in four functionals in SMD water, and in ωB97M-V also in C-PCM and a vacuum (3 atoms): 11 s on 4 vCPUs (AMD EPYC).", "def2-TZVPD single points in PySCF, in four functionals in SMD water, and in ωB97M-V also in C-PCM and a vacuum, 11 runs (33 to 39 atoms): 1,464 to 2,348 s each on 16 vCPUs (AMD EPYC, Intel Xeon).", "vibrations by B3LYP-D4 in C-PCM water, in PySCF, 8 runs (33 to 36 atoms): 1,127 to 1,930 s each on 32 vCPUs (AMD EPYC, Intel Xeon).", "a search of outer waters by a learned potential (OrbMol-v2, with a cheap continuum), 4 runs (69 to 72 atoms): 1,067 to 2,175 s each on 32 vCPUs (AMD EPYC, Intel Xeon).", "relaxation with outer waters by B3LYP-D4 in C-PCM water, in PySCF, 8 runs (69 to 72 atoms): 2,235 to 5,160 s each on 32 vCPUs (AMD EPYC, Intel Xeon).", "a search of outer waters by a learned potential (OrbMol-v2, with a cheap continuum), with a closed-shell stand-in for the centre, 4 runs (69 to 72 atoms): 1,934 to 2,563 s each on 32 vCPUs (AMD EPYC, Intel Xeon).", "def2-TZVPD single points in PySCF, in three functionals in SMD water, 4 runs (69 to 72 atoms): 1,677 to 2,730 s each on 60 vCPUs (Intel Xeon).", "vibrations with outer waters by B3LYP-D4 in C-PCM water, in PySCF, 18 runs (71 to 72 atoms): 2,889 to 7,605 s each on 32 vCPUs (AMD EPYC, Intel Xeon)."]}